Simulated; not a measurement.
{"formula": "InVO4", "space_group": "C2/m", "property": "vacancy", "of": {"defect": "In vacancy", "site": ["In", "4g", 0, 0.1875, 0], "charge": 0}, "method": {"name": "r²SCAN supercell, relaxed in a fixed cell", "program": "dft", "known_error": "In 25 pure metals the vacancy's energy was 0.3 eV from the measured one on average and up to 1.1 eV off, and five vacancies other than O's in compounds with a gap were 0.2 to 1.1 eV too low; no alloy or metallic compound was checked, and of magnetic compounds only two oxides, whose O vacancies were 0.3 and 0.9 eV too high."}, "notes": ["Those differ slightly, which adds to the error of any difference between the runs, and can by itself fail a check.", "It is in a supercell of 96 atoms that repeats every 10.9 Å.", "In the compound the chemical potential of In is at most its element's, and wherever it is lower, the vacancy costs less by as much.", "Only the neutral defect was calculated, though in a crystal with a gap a charged one may cost less.", "An element's sites are numbered in the order in which the structure lists them.", "The remaining notes are on the crystal's structure and ground state.", "A real form can lie above another if it is made at high pressure or temperature. DFT can also misrank two forms, as r²SCAN puts rutile above anatase, and hcp Co above bcc.", "In our tests on thirteen oxides of pentavalent V, the gap in r²SCAN was from 13% narrower than the measured one to 30% wider, and more often wider."], "caution": "Some of these results are doubtful; see the notes after them.", "structure": {"cell": {"a": 10.305, "b": 9.43, "c": 7.059, "beta": 104.82}, "sites": [["In", "4g", 0, 0.1875, 0], ["In", "4i", 0.2111, 0, 0.3684], ["V", "4h", 0, 0.252, 0.5], ["V", "4i", 0.2732, 0, 0.9051], ["O", "4i", 0.1412, 0, 0.0388], ["O", "4i", 0.2067, 0, 0.6622], ["O", "8j", 0.048, 0.1554, 0.313], ["O", "8j", 0.1324, 0.3498, 0.6078], ["O", "8j", 0.1402, 0.3512, 0.0269]], "relaxed_in": "r²SCAN", "starting_structure": "a calculated one from the Materials Project"}, "values": {"formation_energy_with_its_atom_put_in_its_element_eV": 7.86, "the_same_with_no_atom_moved_eV": 10.84, "element_as": "tetragonal In (space group I4/mmm)", "change_of_net_moment_muB": 1.0}, "ground_state": {"method": "r²SCAN", "program": "dft", "energy_above_hull_meV_per_atom": 24, "magnetic_order": "none"}, "notes_on_the_results": {"notes": ["Of the sites that DFT relaxed, the cheapest is In1.", "Relaxing moves the nearest atoms: 6 O by between 0.20 Å inwards and 0.36 Å outwards. That counts only the distance from the site, and the whole move is up to 2.29 Å. The distances that shorten by 0.4 Å or more, to under 3.6 Å, are 1 O–V from 3.92 to 1.81 Å, 1 O–V from 4.07 to 2.03 Å, 1 O–O from 3.06 to 1.32 Å, 1 V–V from 4.52 to 3.47 Å, 1 O–V from 3.20 to 2.71 Å, 1 In–O from 4.05 to 3.08 Å and 12 more, which may include new bonds. Further out, 2 O move by 0.6 to 0.7 Å.", "The crystal's gap in r²SCAN is 3.35 eV, and the vacancy leaves 1.0 empty states in it, about 1.6 eV above the valence band, and 2.0 empty states in it, about 3.0 eV above the valence band. Further empty levels lie down to about 0.2 eV under the conduction band.", "Many real oxides, nitrides and halides trap a hole on one or two anions beside a cation's vacancy, and a functional without exact exchange tends to spread it. So such a vacancy's empty levels may lie much deeper in the gap, and nothing here shows that it is a shallow acceptor.", "A learned potential (PET-OMat) finds the crystal itself ready to distort, which may be its own error, so DFT started from the undistorted crystal. There was no general search for other minima, and one may be lower. Four further starting structures for DFT, on one of the sites, had a new bond between two of the vacancy's anions. One of those gave the lowest form. Such a starting structure might lower another site too. Also relaxed: In1 from the undistorted crystal, 0.09 eV higher (its largest move is O's 0.76 Å and its shortest new contact is O–O at 1.29 Å); In1 from a starting structure with bonded anions, 1.97 eV higher (its largest move is O's 2.49 Å, its shortest new contact is O–O at 1.33 Å and its highest filled level lies about 0.5 eV above the valence band); In2, 2.15 eV higher (its largest move is O's 0.39 Å).", "The remaining notes are on the crystal's structure and ground state.", "The crystal lies 24 meV per atom above another structure of this formula, a measured one (COD 2106117) in space group Cmcm."]}, "run_times": {"this_property": ["The learned potential PET-OMat, relaxations of a supercell with a vacancy (95 atoms, 2 defect positions): 3.2 min on 16 vCPUs (Intel Xeon).", "r²SCAN relaxation in a fixed cell, 13 runs (6 k-points): from 65 s (95 atoms, 8 steps) to 7.9 min (95 atoms, 20 steps) on 16 vCPUs, summing to 44 min.", "r²SCAN single point, 17 runs: from 6 s (24 atoms, 72 k-points) to 5.4 min (95 atoms, 18 k-points, spin-polarised) on 16 vCPUs, summing to 36 min.", "r²SCAN single point (24 atoms, 24 k-points): 18 s on 4 vCPUs (AMD EPYC).", "r²SCAN single point (95 atoms, 6 k-points, spin-polarised): 4.7 min on 16 vCPUs (AMD EPYC).", "Together these used 23 vCPU-hours.", "Its runs, timed or not, include those on the perfect crystal, but not any shared ones behind its element's energy."]}}